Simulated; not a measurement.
{"formula": "BaMgGeS4", "space_group": "Fdd2", "property": "spin–orbit splittings at the band edges", "method": {"name": "r²SCAN with spin–orbit coupling", "program": "dft", "known_error": "In our tests on 11 semiconductors with no atom heavier than tellurium, r²SCAN's split-off energies were typically 5% under the measured ones (in Carrier and Wei, arXiv:cond-mat/0403409), while its gaps are usually too narrow, and its spin splittings have had only one test against measurement (Sakano et al., arXiv:1205.3005)."}, "notes": ["The bands, and so the gap, were made self-consistent with spin–orbit coupling, with no atom moved.", "The remaining notes are on the crystal's structure and ground state.", "The gap in r²SCAN+rVV10 is typically 20 to 30% too narrow, by our tests."], "caution": "Some of these results are doubtful; see the notes after them.", "structure": {"cell": {"a": 21.175, "b": 21.765, "c": 12.59}, "sites": [["Ba", "8a", 0, 0, 0], ["Ba", "8a", 0, 0, 0.4906], ["Ba", "16b", 0.0033, 0.2485, 0.9954], ["Mg", "16b", 0.0764, 0.3745, 0.2832], ["Mg", "16b", 0.1107, 0.3763, 0.7525], ["Ge", "16b", 0.0684, 0.125, 0.206], ["Ge", "16b", 0.1116, 0.1253, 0.7468], ["S", "16b", 0.0257, 0.375, 0.6267], ["S", "16b", 0.032, 0.1239, 0.8596], ["S", "16b", 0.048, 0.1265, 0.3775], ["S", "16b", 0.0514, 0.3753, 0.0968], ["S", "16b", 0.1171, 0.206, 0.6384], ["S", "16b", 0.1176, 0.0457, 0.6363], ["S", "16b", 0.1195, 0.0441, 0.1404], ["S", "16b", 0.1199, 0.205, 0.1384]], "relaxed_in": "r²SCAN+rVV10", "starting_structure": "a guess, made by putting other elements into another crystal's structure, and relaxing or resizing it with learned potentials"}, "values": {"r²SCAN_gap_without_the_coupling_eV": 3.18, "r²SCAN_gap_with_the_coupling_eV": 3.14, "valence_top_at": "Γ", "conduction_bottom_at": "Γ", "valence_spin_splitting_meV": 0, "valence_spin_splitting_coefficient_α_eV_Å": "under 0.05", "conduction_spin_splitting_meV": 0, "conduction_spin_splitting_coefficient_α_eV_Å": "under 0.05"}, "ground_state": {"method": "r²SCAN+rVV10", "program": "dft", "energy_above_hull_meV_per_atom": 10, "magnetic_order": "none"}, "notes_on_the_results": {"notes": ["Without the coupling, the valence edge at Γ has three levels within 34 meV. With it, the second pair of levels there lies 34 meV lower than the first, and the third 119 meV lower. The closest fit to one threefold level has a split-off energy of 99 meV. That doesn't count as a value, since without the coupling another level lies only 95 meV beyond them, and may be among those pairs.", "Without the coupling, the conduction edge isn't a threefold level that lies clear of the other bands, so it gets no split-off energy.", "Spins at the valence edge: the band's two branches lie within 1 meV of each other. Near Γ they have no splitting that is linear in k, or one with a coefficient under 0.05 eV Å. The fit gives about 0.015, which is too small to be resolved here.", "Spins at the conduction edge: the band's two branches lie within 1 meV of each other. Near Γ they have no splitting that is linear in k, or one with a coefficient under 0.05 eV Å."]}, "run_times": {"this_property": ["r²SCAN single point, 2 runs (56 atoms): 7 s (2×2×2 k-mesh) and 57 s (3×3×3 k-mesh) on 16 vCPUs.", "r²SCAN single point with band energies, 2 runs (56 atoms, 2×2×2 k-mesh): 33 s (bands at 4 k-points) and 1.9 min (bands at 35 k-points) on 16 vCPUs (Intel Xeon).", "r²SCAN+SOC single point with band energies (56 atoms, 2×2×2 k-mesh, with a search for the band edges over many further k-points): 11 min on 16 vCPUs (Intel Xeon).", "Together these used 3.8 vCPU-hours."]}}